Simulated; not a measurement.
{"formula": "VFeCoPt", "space_group": "Pmmm", "property": "magnetic ground state among collinear orders", "method": {"name": "r²SCAN", "program": "dft", "known_error": "On metals of V to Ni other than oxides and halides in our tests, it told rightly whether a magnet has a net moment or is an antiferromagnet in 82 of 96, made strong magnets' net moments 14% too large on average, and gave moments to 13 of 22 that have no magnetic order. Its competing phases and elements may have used any of our builds. Put on one zero, their energies agreed within 0.13 meV per atom in nine of ten, but about one magnetic run in fifty ended in another state."}, "notes": ["The moments are spins alone, and a site's is that within a sphere whose radius is about 0.4 of its atom's shortest bond.", "The values with spin–orbit coupling rest on a further run, with no atom moved and the spins started along c. All the others leave it out.", "Moments that are too large can reverse the polarisation's sign, as they do in iron.", "r²SCAN puts the magnetic metals Cr, Fe and Co too low in energy beside many of their compounds, so one that has been made can seem unstable, most of all where that element is among its competing phases.", "In our tests r²SCAN made most magnetic metals' net moments too large, a few by over half. A weak moment can be several times too large, and even a large one may not be real."], "caution": "Some of these results are doubtful; see the notes after them.", "values": {"magnetic_order": "ferrimagnetic", "kind_of_order_is_decided_in_this_method": true, "net_moment_μB_per_formula_unit": 1.87, "magnetisation_T": 0.43, "site_moments_μB": {"V": -1.86, "Fe": 2.79, "Co": 1.42, "Pt": 0.05}, "spin_polarisation_at_fermi_level_percent": -87, "with_spin_orbit": {"sizes_of_spin_moments_μB": {"V": 1.84, "Fe": 2.79, "Co": 1.41}, "net_spin_moment_μB_per_formula_unit": 1.89}, "without_it_on_the_same_k_points": {"sizes_of_spin_moments_μB": {"V": 1.86, "Fe": 2.79, "Co": 1.42}, "net_spin_moment_μB_per_formula_unit": 1.88}, "list_of_orders": [{"order": "the ground state's order (spins opposed in all of the Co–V pairs at 2.62 Å, none of the Co–Fe pairs at 2.63 Å and all of the Fe–V pairs at 2.64 Å)", "energy_meV_per_magnetic_atom": 0}, {"order": "spins opposed in half of the Co–V pairs at 2.62 Å, half of the Co–Fe pairs at 2.63 Å and all of the Fe–V pairs at 2.64 Å (0.9 μB on V)", "energy_meV_per_magnetic_atom": 137}, {"order": "spins opposed in half of the Co–V pairs at 2.62 Å, none of the Co–Fe pairs at 2.63 Å and half of the Fe–V pairs at 2.64 Å (0.9 μB on V)", "energy_meV_per_magnetic_atom": 182}]}, "structure": {"cell": {"a": 3.719, "b": 3.688, "c": 3.742}, "sites": [["V", "1a", 0, 0, 0], ["Fe", "1d", 0.5, 0, 0.5], ["Co", "1f", 0.5, 0.5, 0], ["Pt", "1g", 0, 0.5, 0.5]], "relaxed_in": "r²SCAN", "starting_structure": "a calculated one from the Alexandria database"}, "ground_state": {"method": "r²SCAN", "program": "dft", "energy_above_hull_meV_per_atom": 130}, "notes_on_the_results": {"notes": ["By their coarse meshes of k-points, the list's energies can be several meV off.", "The polarisation is averaged over about 0.1 eV, and is negative since it favours the minority spin.", "Spins are opposed in all of the Co–V pairs at 2.62 Å and in none of the Co–Fe pairs at 2.63 Å.", "This is the lowest state found from 14 collinear starts. The list's distances and energies, per V or Fe or Co atom, are from rougher runs with fewer k-points, on the structure relaxed from parallel spins. Some spins of a parallel start turned over by themselves, so there is no relaxed parallel state to compare with. The list leaves out further states, from +182 up."]}}